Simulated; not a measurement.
{"formula": "Sb3O4F", "space_group": "Cc", "property": "spin–orbit splittings at the band edges", "method": {"name": "r²SCAN with spin–orbit coupling", "program": "dft", "known_error": "In our tests on 11 semiconductors with no atom heavier than tellurium, r²SCAN's split-off energies were typically 5% under the measured ones (in Carrier and Wei, arXiv:cond-mat/0403409), while its gaps are usually too narrow, and its spin splittings have had only one test against measurement (Sakano et al., arXiv:1205.3005)."}, "notes": ["The bands, and so the gap, were made self-consistent with spin–orbit coupling, with no atom moved.", "The ground state's gap with the coupling is from another run, whose band edges were sought in another way.", "Coordinates of k are in the reciprocal axes of the conventional cell.", "The remaining notes are on the crystal's structure and ground state.", "The gap in r²SCAN is typically 20 to 30% too narrow, by our tests."], "caution": "The crystal's structure or ground state is in some doubt; see the notes after the results.", "values": {"r²SCAN_gap_without_the_coupling_eV": 2.97, "r²SCAN_gap_with_the_coupling_eV": 2.91, "valence_top_at": "zone-boundary point k = (0.5, 0.5, 0)", "conduction_bottom_at": "near k = (0.12, 0, 0.06)", "valence_spin_splitting_meV": 0, "valence_spin_splitting_coefficient_α_eV_Å": "under 0.05", "conduction_spin_splitting_meV": 84, "conduction_spin_splitting_coefficient_α_eV_Å": 0.6}, "structure": {"cell": {"a": 21.511, "b": 4.947, "c": 5.643, "beta": 108.16}, "sites": [["Sb", "4a", 0, 0.1915, 0], ["Sb", "4a", 0.15, 0.2987, 0.5151], ["Sb", "4a", 0.3514, 0.2453, 0.8802], ["O", "4a", 0.0509, 0.0646, 0.3547], ["O", "4a", 0.105, 0.5524, 0.6766], ["O", "4a", 0.3693, 0.0787, 0.5915], ["O", "4a", 0.4407, 0.3789, 0.0342], ["F", "4a", 0.2141, 0.3969, 0.0221]], "relaxed_in": "r²SCAN", "starting_structure": "a calculated one from the Materials Project"}, "ground_state": {"method": "r²SCAN", "program": "dft", "energy_above_hull_meV_per_atom": 26, "magnetic_order": "none"}, "notes_on_the_results": {"notes": ["Without the coupling, neither edge is a threefold level that lies clear of the other bands, so no split-off energy is given.", "Spins at the valence edge: the band's two branches lie within 1 meV of each other. Near the zone-boundary point k = (0.5, 0.5, 0) they have no splitting that is linear in k, or one with a coefficient under 0.05 eV Å. The fit gives about 0.016, which is too small to be resolved here.", "Spins at the conduction edge: the band's two branches lie 84 meV apart. The edge lies 0.093 Å⁻¹ from Γ, where time reversal makes them meet, and 25 meV lower than the band there. Near Γ they part by 2αk, with a linear coefficient α of 0.60 eV Å roughly along [0 0 1], 0.26 along [0 1 0], and next to nothing at right angles to both. The spins mix Rashba's pattern with Dresselhaus's. Their component along any one axis makes up at most 81% of their squared length, with each direction of k weighted by its splitting squared. Rashba's pattern makes up 40% of the spins' squared length, with the same weights.", "The remaining notes are on the crystal's structure and ground state.", "The crystal's relaxation moved far from the starting structure.", "Another structure of this formula, one from the Materials Project in space group P2/c, whose strongest bonds, judged by their lengths, form a three-dimensional network, lies 11 meV per atom below the crystal."]}, "run_times": {"this_property": ["r²SCAN+SOC single point with band energies (16 atoms, 36 k-points, with a search for the band edges over many further k-points): 34 s on 16 vCPUs (AMD EPYC)."]}}